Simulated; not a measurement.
{"material": "Mo(110) on VB(101) (CrB structure)", "family": "metal films on borides", "design": {"metal": "Mo(110)", "substrate": "VB(101)"}, "interface": "Mo(110) on VB(101) (CrB structure)", "metal_structure": "bcc", "model": "A clean film on a clean face, at 0 K. It is strained to a common cell with at least six of its atoms to a layer, and never to a smaller one or a multiple of that, even where the two lattices match, so it usually meets the face at many different sites. The work of adhesion is the work to part them, or twice the metal's surface energy if that is less. The contact angle follows from it by the Young–Dupré equation.", "method": "r²SCAN+rVV10 with PAW at 450 eV, in the DFT code. The learned potential PET-MAD searched for the face's reconstruction and the film's placing, and DFT relaxed the lowest that it found, with the ceramic's lower half held and the film's outer layers rigid. There is no dipole correction. Each material's crystal and surface energy, and an insulator's band edges, were calculated once beforehand, and aren't among this design's timed runs.", "check_against_measurements": {"summary": "The work of adhesion was compared with published wetting, mostly read at second hand (Samsonov 1973, Passerone 2006 and 2007, and others). Nearly all is of liquid drops, whose works were divided by 0.78, the median ratio of the liquids' measured tensions to the calculated surface energies. On 18 pairs, changes were 1.21 J/m² off, against 1.36 for predicting none. All 18 were calculated to wet fully, though 13 were measured at over 90°, perhaps on oxidised faces. Each value is then twice the metal's surface energy, whatever the substrate. With one disputed pair, Cu on TiB₂, the method is no better than predicting no change. The height is unchecked. Those pairs are all on TiB₂, ZrB₂ and HfB₂, so the other borides are unchecked, as are films of Sb, Bi and compounds.", "properties": {"work of adhesion": {"bar": "missed, with an error in a change of 1.21 J/m² where at most 0.45 was allowed, and 55% of signs right where 80% were needed", "least_change_taken_as_resolved": "1.3 J/m²"}}}, "work_of_adhesion_J_per_m2": 4.75, "work_to_part_J_per_m2": 4.75, "work_to_part_before_sides_relax_J_per_m2": 5.59, "work_to_part_by_PET_MAD_J_per_m2": 4.38, "contact_angle_degrees": 66, "metal_surface_energy_J_per_m2": 3.37, "ceramic_surface_energy_mean_of_both_faces_J_per_m2": 3.91, "first_layer_above_highest_ceramic_atom_angstrom": 1.76, "first_layer_to_nearest_ceramic_atom": {"Mo–V": {"least_angstrom": 2.45, "mean_angstrom": 2.71}, "Mo–B": {"least_angstrom": 2.15, "mean_angstrom": 2.49}}, "in_the_top_angstrom_of_a_cell_of_the_bare_face": "4 B and 2 V", "area_angstrom2": 67.6, "film_principal_strains": [0.0171, -0.0489], "angle_as_laid_between_film_shortest_in_plane_bond_and_face_shortest_repeat_degrees": 37.1, "k_mesh": [6, 2, 1], "crystals": ["VB is indexed in Cmcm, with a = 3.025 Å, b = 7.993 Å, c = 2.954 Å, as DFT relaxed it. It started from the Crystallography Open Database's entry 2107291, which PET-MAD relaxed first."], "structure_relaxed_by_PET_MAD": {"cell_angstrom": [[4.228, 0.0, 0.0], [0.0, 15.987, 0.0], [0.0, 0.0, 27.043]], "elements": ["V", "V", "V", "V", "B", "B", "B", "B", "V", "V", "V", "V", "B", "B", "B", "B", "V", "V", "V", "V", "B", "B", "B", "B", "V", "V", "V", "V", "B", "B", "B", "B", "V", "V", "B", "B", "V", "V", "B", "B", "V", "V", "V", "V", "B", "B", "B", "B", "V", "V", "V", "V", "B", "B", "B", "B", "V", "V", "V", "V", "B", "B", "B", "B", "Mo", "Mo", "Mo", "Mo", "Mo", "Mo", "Mo", "Mo", "Mo", "Mo", "Mo", "Mo", "Mo", "Mo", "Mo", "Mo", "Mo", "Mo", "Mo", "Mo", "Mo", "Mo", "Mo", "Mo", "Mo", "Mo", "Mo", "Mo", "Mo", "Mo", "Mo", "Mo", "Mo", "Mo", "Mo", "Mo", "Mo", "Mo", "Mo", "Mo"], "positions_angstrom": [[0.553, 5.207, 5.536], [0.553, 13.201, 5.536], [2.667, 6.782, 5.536], [2.667, 14.775, 5.536], [0.595, 7.44, 5.5], [0.595, 15.433, 5.5], [2.708, 4.549, 5.5], [2.708, 12.542, 5.5], [1.637, 1.156, 6.544], [1.637, 9.149, 6.544], [3.752, 2.84, 6.545], [3.752, 10.834, 6.545], [1.644, 3.463, 6.384], [1.644, 11.456, 6.384], [3.758, 0.533, 6.384], [3.758, 8.526, 6.384], [2.731, 5.187, 7.592], [2.731, 13.18, 7.592], [0.617, 6.803, 7.592], [0.617, 14.796, 7.592], [2.738, 7.508, 7.57], [2.738, 15.501, 7.57], [0.624, 4.482, 7.57], [0.624, 12.476, 7.57], [3.812, 1.181, 8.627], [3.812, 9.174, 8.627], [1.698, 2.816, 8.627], [1.698, 10.809, 8.627], [3.812, 3.495, 8.627], [3.812, 11.488, 8.627], [1.698, 0.502, 8.627], [1.698, 8.496, 8.627], [0.647, 5.177, 9.762], [0.689, 13.178, 9.667], [0.653, 7.483, 9.747], [0.69, 15.468, 9.677], [2.762, 6.813, 9.762], [2.804, 14.799, 9.667], [2.767, 4.508, 9.746], [2.804, 12.51, 9.677], [1.766, 1.159, 10.713], [1.738, 9.178, 10.775], [3.852, 2.813, 10.775], [3.882, 10.832, 10.714], [1.725, 3.502, 10.776], [1.767, 11.52, 10.702], [3.88, 0.471, 10.703], [3.839, 8.489, 10.777], [2.76, 5.138, 11.971], [2.878, 13.193, 11.767], [0.646, 6.854, 11.972], [0.764, 14.785, 11.767], [2.772, 7.514, 11.95], [2.875, 15.428, 11.789], [0.658, 4.479, 11.949], [0.761, 12.552, 11.789], [3.964, 1.066, 12.749], [3.909, 9.32, 12.783], [1.794, 2.673, 12.783], [1.853, 10.928, 12.75], [3.889, 3.378, 12.95], [3.967, 11.537, 12.717], [1.85, 0.456, 12.716], [1.775, 8.615, 12.95], [2.13, 16.493, 14.857], [4.345, 18.134, 14.952], [2.417, 19.764, 14.864], [4.675, 21.137, 14.264], [2.561, 22.828, 14.266], [4.532, 24.202, 14.864], [2.23, 25.83, 14.952], [4.245, 27.47, 14.858], [2.133, 29.154, 14.624], [4.246, 14.809, 14.625], [2.208, 14.76, 16.976], [4.336, 16.357, 17.076], [2.265, 17.991, 17.112], [4.436, 19.634, 17.078], [2.319, 21.222, 16.979], [4.434, 22.738, 16.979], [2.324, 24.326, 17.078], [4.38, 25.968, 17.114], [2.223, 27.602, 17.077], [4.323, 29.198, 16.976], [2.272, 16.382, 19.32], [4.386, 17.981, 19.32], [2.272, 19.58, 19.32], [4.386, 21.178, 19.32], [2.272, 22.777, 19.32], [4.386, 24.376, 19.32], [2.272, 25.974, 19.32], [4.386, 27.573, 19.32], [2.272, 29.172, 19.32], [4.386, 14.783, 19.32], [2.272, 14.783, 21.542], [4.386, 16.382, 21.542], [2.272, 17.981, 21.542], [4.386, 19.58, 21.542], [2.272, 21.178, 21.542], [4.386, 22.777, 21.542], [2.272, 24.376, 21.542], [4.386, 25.974, 21.542], [2.272, 27.573, 21.542], [4.386, 29.172, 21.542]]}, "structure_relaxed_by_DFT": {"cell_angstrom": [[4.228, 0.0, 0.0], [0.0, 15.987, 0.0], [0.0, 0.0, 27.043]], "elements": ["V", "V", "V", "V", "B", "B", "B", "B", "V", "V", "V", "V", "B", "B", "B", "B", "V", "V", "V", "V", "B", "B", "B", "B", "V", "V", "V", "V", "B", "B", "B", "B", "V", "V", "B", "B", "V", "V", "B", "B", "V", "V", "V", "V", "B", "B", "B", "B", "V", "V", "V", "V", "B", "B", "B", "B", "V", "V", "V", "V", "B", "B", "B", "B", "Mo", "Mo", "Mo", "Mo", "Mo", "Mo", "Mo", "Mo", "Mo", "Mo", "Mo", "Mo", "Mo", "Mo", "Mo", "Mo", "Mo", "Mo", "Mo", "Mo", "Mo", "Mo", "Mo", "Mo", "Mo", "Mo", "Mo", "Mo", "Mo", "Mo", "Mo", "Mo", "Mo", "Mo", "Mo", "Mo", "Mo", "Mo", "Mo", "Mo"], "positions_angstrom": [[0.553, 5.207, 5.536], [0.553, 13.201, 5.536], [2.667, 6.782, 5.536], [2.667, 14.775, 5.536], [0.595, 7.44, 5.5], [0.595, 15.433, 5.5], [2.708, 4.549, 5.5], [2.708, 12.542, 5.5], [1.637, 1.156, 6.544], [1.637, 9.149, 6.544], [3.752, 2.84, 6.545], [3.752, 10.834, 6.545], [1.644, 3.463, 6.384], [1.644, 11.456, 6.384], [3.758, 0.533, 6.384], [3.758, 8.526, 6.384], [2.731, 5.187, 7.592], [2.731, 13.18, 7.592], [0.617, 6.803, 7.592], [0.617, 14.796, 7.592], [2.738, 7.508, 7.57], [2.738, 15.501, 7.57], [0.624, 4.482, 7.57], [0.624, 12.476, 7.57], [3.812, 1.181, 8.627], [3.812, 9.174, 8.627], [1.698, 2.816, 8.627], [1.698, 10.809, 8.627], [3.812, 3.495, 8.627], [3.812, 11.488, 8.627], [1.698, 0.502, 8.627], [1.698, 8.496, 8.627], [0.641, 5.177, 9.75], [0.684, 13.174, 9.667], [0.652, 7.483, 9.745], [0.687, 15.471, 9.674], [2.755, 6.812, 9.75], [2.798, 14.802, 9.666], [2.766, 4.507, 9.745], [2.801, 12.505, 9.674], [1.767, 1.161, 10.697], [1.741, 9.186, 10.762], [3.855, 2.803, 10.762], [3.882, 10.828, 10.697], [1.724, 3.506, 10.765], [1.766, 11.525, 10.695], [3.88, 0.465, 10.695], [3.838, 8.483, 10.765], [2.761, 5.142, 11.952], [2.884, 13.184, 11.757], [0.647, 6.847, 11.952], [0.769, 14.792, 11.757], [2.772, 7.507, 11.937], [2.887, 15.404, 11.824], [0.657, 4.482, 11.937], [0.774, 12.572, 11.826], [3.979, 1.069, 12.738], [3.914, 9.314, 12.761], [1.799, 2.675, 12.761], [1.866, 10.919, 12.738], [3.888, 3.379, 12.939], [3.968, 11.521, 12.699], [1.854, 0.468, 12.699], [1.774, 8.608, 12.939], [2.146, 16.494, 14.828], [4.335, 18.129, 14.92], [2.412, 19.776, 14.855], [4.649, 21.145, 14.274], [2.535, 22.816, 14.274], [4.526, 24.184, 14.854], [2.22, 25.831, 14.92], [4.261, 27.464, 14.828], [2.136, 29.171, 14.602], [4.25, 14.788, 14.603], [2.202, 14.778, 16.969], [4.332, 16.355, 17.037], [2.249, 17.986, 17.08], [4.433, 19.623, 17.036], [2.309, 21.215, 16.975], [4.423, 22.745, 16.975], [2.319, 24.337, 17.036], [4.363, 25.974, 17.08], [2.217, 27.604, 17.037], [4.316, 29.182, 16.969], [2.257, 16.385, 19.284], [4.371, 17.984, 19.284], [2.257, 19.583, 19.284], [4.371, 21.181, 19.284], [2.257, 22.78, 19.284], [4.371, 24.379, 19.284], [2.257, 25.977, 19.284], [4.371, 27.576, 19.284], [2.257, 29.175, 19.284], [4.371, 14.787, 19.284], [2.257, 14.787, 21.506], [4.371, 16.385, 21.506], [2.257, 17.984, 21.506], [4.371, 19.583, 21.506], [2.257, 21.181, 21.506], [4.371, 22.78, 21.506], [2.257, 24.379, 21.506], [4.371, 25.977, 21.506], [2.257, 27.576, 21.506], [4.371, 29.175, 21.506]]}, "run_times": ["search of a film's placings with PET-MAD (104 atoms): 62 s on 16 vCPUs (AMD EPYC).", "r²SCAN+rVV10 relaxation of a slab, 5 runs (40 to 104 atoms): 22 to 424 s each on 16 vCPUs (AMD EPYC, Intel Xeon)."]}